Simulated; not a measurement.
{"formula": "C28H32N2Si2", "space_group": "P-1", "property": "refractive index and optical absorption", "method": {"name": "r²SCAN+rVV10 by independent particles, moved to HSE06's gap, without excitons, local fields, phonons or spin–orbit coupling", "program": "dft", "known_error": "In our tests on three crystals of molecules or rare-gas atoms the refractive index was 6 to 9% too high, partly because their relaxed cells are denser than the measured ones."}, "notes": ["Local fields, which are strong in a molecule or a molecular ion, would lower the index most along its bonds, and can halve the birefringence.", "The onsets rest on HSE06's gap, which is too narrow in such crystals, and leave out excitons, which lower a real edge and so take back much of that error, or reverse it. In our two tests, that gap lay 0.3 and 0.4 eV above the measured edge of absorption.", "Coordinates of k are in the reciprocal axes of the conventional cell.", "The remaining notes are on the crystal's structure and ground state.", "In a crystal of molecules, the gap in r²SCAN+rVV10 was typically 35 to 45% narrower than by G₀W₀ in our tests."], "structure": {"cell": {"a": 6.007, "b": 8.368, "c": 13.071, "alpha": 103.59, "beta": 99.66, "gamma": 96.27}, "sites": [["N", "2i", 0.1243, 0.1715, 0.4954], ["H", "2i", 0.0547, 0.1866, 0.5616], ["H", "2i", 0.0316, 0.9717, 0.8426], ["H", "2i", 0.125, 0.2808, 0.0489], ["H", "2i", 0.2276, 0.4493, 0.2409], ["H", "2i", 0.2413, 0.9419, 0.7633], ["H", "2i", 0.2609, 0.7086, 0.518], ["H", "2i", 0.2825, 0.8982, 0.8899], ["H", "2i", 0.2428, 0.9755, 0.3261], ["H", "2i", 0.2428, 0.6523, 0.0371], ["H", "2i", 0.2526, 0.8694, 0.0573], ["H", "2i", 0.3518, 0.2671, 0.3542], ["H", "2i", 0.2907, 0.7824, 0.1683], ["H", "2i", 0.3845, 0.5253, 0.6322], ["H", "2i", 0.3592, 0.19, 0.0974], ["H", "2i", 0.4039, 0.3977, 0.0887], ["H", "2i", 0.4272, 0.1774, 0.6673], ["Si", "2i", 0.3566, 0.2032, 0.9095], ["C", "2i", 0.0539, 0.2654, 0.4258], ["C", "2i", 0.0898, 0.5269, 0.7056], ["C", "2i", 0.1196, 0.4136, 0.2929], ["C", "2i", 0.1562, 0.6761, 0.5724], ["C", "2i", 0.1646, 0.4233, 0.7713], ["C", "2i", 0.1894, 0.3109, 0.3566], ["C", "2i", 0.2158, 0.9841, 0.8456], ["C", "2i", 0.2253, 0.5738, 0.6363], ["C", "2i", 0.2352, 0.335, 0.8278], ["C", "2i", 0.3055, 0.2745, 0.0489], ["C", "2i", 0.3137, 0.0881, 0.4965], ["C", "2i", 0.3571, 0.9881, 0.4022], ["C", "2i", 0.329, 0.7734, 0.0886], ["C", "2i", 0.4588, 0.0984, 0.5942]], "relaxed_in": "r²SCAN+rVV10", "starting_structure": "a measured one from the Crystallography Open Database"}, "values": {"refractive_index_at_long_wavelengths": 1.82, "electronic_permittivity": 3.39, "refractive_index_at_589_nm": 1.93, "refractive_index_at_589_nm_by_polarisation": {"at 51° from b": 1.6, "at 37° from a": 1.79, "at 39° from b": 2.39}, "birefringence_at_long_wavelengths": 0.584, "birefringence_at_589_nm": 0.79, "abbe_number": 8.5, "onset_of_direct_absorption_at_1_per_μm_eV": 3.23, "onset_above_band_gap_eV": 0.09, "onset_of_direct_absorption_at_10_per_μm_eV": 3.26, "direct_absorption_at_589_nm_per_μm": 0, "efficiency_of_an_ideal_solar_cell_0.5_μm_thick_by_direct_absorption_percent": 2.6}, "ground_state": {"method": "r²SCAN+rVV10", "program": "dft", "energy_above_hull_meV_per_atom": 214, "magnetic_order": "none"}, "notes_on_the_results": {"notes": ["Every transition is moved up by 0.64 eV, which makes the least direct gap 3.23 eV, as in HSE06. The band gap in HSE06 is 3.14 eV, and without phonons nothing is absorbed between the two.", "The transition across r²SCAN+rVV10's least direct gap, at a point near k = (0.05, 0.28, −0.43), is allowed: its Kane energy 2|p|²/m is 1.88 eV, as a mean over polarisations.", "Some polarisation reaches 1 per μm at 3.23 eV, and each has done so by 3.50 eV. But they don't all reach it at once until 3.94 eV.", "Up to 10 eV, the mean ε₂, smoothed by 0.1 eV, has 5 peaks, of which the lowest in energy and the most prominent are 6.4 at 3.4 eV, 2.5 at 4.3 eV, 2.8 at 6.0 eV and 3.5 at 6.9 eV.", "The mean indices, the absorption, its onsets and the efficiency are from n and k averaged over the three principal polarisations, whose permittivities are the eigenvalues of the complex tensor. The electronic permittivity is the mean of those eigenvalues in the static limit, and so needn't be the mean index squared.", "Sunlight (AM1.5G) offers 1.2 mA/cm² above the band gap of 3.14 eV, of which a film 500 nm thick on a mirror, with no reflection at its front, absorbs 1.0 by direct transitions. With only the radiative loss of a perfect absorber with that gap, a film's efficiency would be 2.6%.", "The remaining notes are on the crystal's structure and ground state.", "Its volume ends 8% smaller than in the measured structure from which it began. The calculation leaves out thermal and zero-point expansion."]}, "run_times": {"this_property": ["HSE06 single point with band energies (64 atoms, 20 k-points, bands at 9 k-points): 40 s on 32 vCPUs (Intel Xeon).", "r²SCAN+rVV10 single point with independent-particle optics (64 atoms, 30 k-points, 233 bands, k·p interpolation between the k-points): 70 s on 16 vCPUs (Intel Xeon).", "r²SCAN+rVV10 single point with independent-particle optics (64 atoms, 30 k-points, 1 k-point for the optics, 89 empty bands): 33 s on 16 vCPUs (Intel Xeon).", "Together these used 49 vCPU-minutes."]}}